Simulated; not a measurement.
{"property": "binding energies and charge levels of a defect pair", "host": "crystalline InGaZnO₄, with Ga and Zn ordered in rows", "formula": "InGaZnO4", "space_group": "P2/m", "defect": "Sn on a site of In next to Zn on a site of Ga", "symbol": "Sn_In–Zn_Ga", "method": "The defects' values and the gaps are calculated by DFT, and not measured. The main ones are the hybrid HSE06's, with PBE0's and r²SCAN's beside them where those were obtained. The program is the DFT code, a plane-wave PAW code, at 420 eV, with one mean-value k-point in each supercell. In every functional the cell is held at r²SCAN's lattice, and the host's sites and the distances between them are r²SCAN's. At each charge r²SCAN relaxed many starts in the small cell (sites, bonds made or broken, spins and random moves), and the best of those in the main cell. HSE06 then relaxed the best few at the charges that might be stable, with further starts where a carrier might settle on one atom. PBE0, whose gap is wider, relaxed HSE06's lowest states again. Charged cells have Kumagai and Oba's correction (Phys. Rev. B 89, 195205), by our own code, with the static permittivity. Band edges are the perfect crystal's in the same functional, a hybrid's from a coarse mesh plus r²SCAN's change to a fine one, and they aren't shifted to the measured gap. As a check of the size, r²SCAN's lowest structures were relaxed again in the large cell. There is no spin–orbit coupling, dispersion term or vibrational energy. Each run's spin is collinear and fixed. Open shells with no net spin were tried only on dangling bonds in a covalent crystal, or where some moments had turned over by themselves. Holes on separate anions were mostly tried only with parallel spins, so their net spin is undecided.", "known_error": "Against 60 measured levels of pairs, most of them in Si and none a deep one in an oxide, this method's HSE06 missed by 0.09 eV on average and by at most 0.42, so close levels or spins may be in the wrong order, and 14 of the 60 came out metastable or at or beyond a band's edge. Against 18 measured binding energies HSE06 missed by 0.21 eV on average and by at most 0.74, nearly always binding too strongly. Other functionals' values weren't checked against measurements. Levels in wide-gap oxides and nitrides are probably less sure, since they move with the share of exact exchange. The large cell moved about 95% of r²SCAN's levels and bindings by 0.09 eV or less, though it tends to move a layered host's further. Searching 61 defects again, with three times the random moves, found a lower state in HSE06 for 5 of them, by 0.2 to 0.5 eV, and at 7 of 183 stable charges.", "definitions": "The two parts are nearest neighbours of their kinds of site, and an interstitial lies beside its partner or on an atom beside it. A binding energy is the separate parts' energy less the pair's, so it's positive where they attract. At a fixed charge the parts share it in the cheapest way that their counted states allow, which may leave a hole (h⁺) or an electron (e⁻) to the crystal. At a given Fermi level each has its own stable charge, and electrons come and go at that level. A neutral defect is the lowest of its neutral state and its charged ones with their carriers given to the crystal, at the band's edge or self-trapped. Each charge has the lowest sites, shape and spin that were found for it, so a level may join states on unlike sites. Levels are thermodynamic. Stable charges, structures and unlabelled values are HSE06's. A level at or just beyond an edge is of a localised state, and may lie inside the real gap, above all where HSE06's is too narrow. Another functional's values are for the same charges, from its own valence band, and may lie outside its own gap. They're left out where no such state was obtained in it, or its lowest isn't counted. A state isn't counted if a carrier has over 30% of its weight spread on the far half of the atoms, so shallow, hydrogen-like levels are missing, and such a donor or acceptor shows as charged across the gap. Nor is one in which the host breaks down at an extreme charge, by joining its anions with more holes than the parts bring or by further atoms leaving their sites, though most that have a milder charge's shape do count, as do most pairs with v_O at +2. Such states weren't searched in full. A state's energy is its cell's less the perfect cell's, with its electrons exchanged at the valence band's top and no reservoir for its atoms. Its nearest atoms are in Å from its middle. An atom's moment is the spin in its share of the cell, which can be a neighbour's dangling bond's. A small v is a vacancy.", "notes_with_values_in_HSE06_unless_they_name_another_method": [], "band_gap_eV": {"HSE06": 2.98, "PBE0": 3.68, "r2SCAN": 1.78}, "binding_energies": {"at_fixed_charge": [{"reaction": "Sn_In(+1) + Zn_Ga(0) → Sn_In–Zn_Ga(+1)", "binding_eV": {"HSE06": 0.07, "PBE0": 0.07, "r2SCAN": 0.06, "r2SCAN_in_the_large_cell": 0.07}}, {"reaction": "Sn_In(+1) + Zn_Ga(-1) → Sn_In–Zn_Ga(0)", "binding_eV": {"HSE06": 0.32, "PBE0": 0.33, "r2SCAN": 0.33, "r2SCAN_in_the_large_cell": 0.31}}], "by_fermi_level_in_HSE06": [{"fermi_level": "the valence band's top", "reaction": "Sn_In(+1) + Zn_Ga(+1) + e⁻ → Sn_In–Zn_Ga(+1)", "binding_eV": {"HSE06": 0.02}}, {"fermi_level": "mid-gap", "reaction": "Sn_In(+1) + Zn_Ga(-1) → Sn_In–Zn_Ga(0)", "binding_eV": {"HSE06": 0.32}}, {"fermi_level": "the conduction band's bottom", "reaction": "Sn_In(+1) + Zn_Ga(-1) → Sn_In–Zn_Ga(0)", "binding_eV": {"HSE06": 0.32}}], "between_neutral_defects_in_HSE06": {"binding_eV": {"HSE06": 2.7}, "with_their_carriers_in_the_crystal": ["Sn_In(+1)"]}, "further_apart_in_r2SCAN": {"charge": 0, "about": "Some pairings beyond nearest neighbours, on the nearest pair's kinds of site, each relaxed once at its spin, with no search. A negative energy means that it's bound more strongly.", "pairings": [{"sites_apart_Å": 4.9, "energy_above_the_nearest_pair_eV": {"r2SCAN": 0.05}}, {"sites_apart_Å": 4.91, "energy_above_the_nearest_pair_eV": {"r2SCAN": 0.04}}]}}, "stable_charges_in_HSE06": [1, 0], "charge_transition_levels": [{"transition": "(+1/0)", "above_valence_band_eV": {"HSE06": 0.35, "PBE0": 0.74, "r2SCAN": -0.05, "r2SCAN_in_the_large_cell": -0.04}, "below_conduction_band_in_HSE06_eV": 2.63}], "parts_alone": {"Sn_In": {"stable_charges_in_HSE06": [1], "charge_transition_levels": []}, "Zn_Ga": {"stable_charges_in_HSE06": [1, 0, -1], "charge_transition_levels": [{"transition": "(+1/0)", "above_valence_band_eV": {"HSE06": 0.05, "PBE0": 0.43, "r2SCAN": -0.11}, "below_conduction_band_in_HSE06_eV": 2.93}, {"transition": "(0/-1)", "above_valence_band_eV": {"HSE06": 0.61, "PBE0": 1.0, "r2SCAN": 0.21, "r2SCAN_in_the_large_cell": 0.2}, "below_conduction_band_in_HSE06_eV": 2.37}]}}, "states": [{"method": "HSE06", "charge": 2, "stable_for_fermi_levels_eV": null, "net_spin_μB": 2, "structure": "One Zn lies on a 5-fold site of Ga, with 5 O at 1.94 to 2.48 Å. One Sn lies on a 6-fold site of In, with 6 O at 2.07 to 2.11 Å. Those two atoms are 3.53 Å apart. Its largest moments, in μB, are 0.75 on O, 0.66 on O and 0.11 on O.", "energy_eV": {"HSE06": 38.985}, "of_which_Kumagai_Oba_correction_eV": 0.503}, {"method": "HSE06", "charge": 1, "stable_for_fermi_levels_eV": [0.0, 0.35], "net_spin_μB": 1, "structure": "One Zn lies on a 5-fold site of Ga, with 5 O at 1.97 to 2.52 Å. One Sn lies on a 6-fold site of In, with 6 O at 2.07 to 2.11 Å. Those two atoms are 3.56 Å apart. Its largest moments, in μB, are 0.79 on O.", "energy_eV": {"HSE06": 38.75}, "of_which_Kumagai_Oba_correction_eV": 0.128, "nearest_atoms": ["Zn -0.84 -0.49 -1.49", "Sn 0.84 0.49 1.49", "O 0.78 0.46 -2.10", "O -0.74 -0.43 0.47", "O -2.47 0.53 -1.94", "O -0.78 -2.41 -1.94", "O -0.74 1.40 2.47", "O 0.85 -1.34 2.47", "O 2.41 -0.39 0.45", "O 0.87 2.28 0.45", "O 2.42 1.40 2.56", "O -0.76 -0.44 -4.01"], "next_state_found": {"method": "HSE06", "higher_by_eV": {"HSE06": 0.03}, "net_spin_μB": 1, "structure": "One Sn lies on a 6-fold site of In, with 6 O at 2.07 to 2.11 Å. One Zn lies on a 5-fold site of Ga, with 5 O at 1.97 to 2.52 Å. Those two atoms are 3.53 Å apart. Its largest moments, in μB, are 0.79 on O."}}, {"method": "HSE06", "charge": 0, "stable_for_fermi_levels_eV": [0.35, 2.98], "net_spin_μB": 0, "structure": "One Sn lies on a 6-fold site of In, with 6 O at 2.08 to 2.13 Å. One Zn lies on a 5-fold site of Ga, with 5 O at 1.97 to 2.29 Å. Those two atoms are 3.64 Å apart.", "energy_eV": {"HSE06": 39.104}, "of_which_Kumagai_Oba_correction_eV": 0, "nearest_atoms": ["Sn 0.82 0.48 1.55", "Zn -0.82 -0.48 -1.55", "O 0.85 0.50 -1.94", "O -2.51 0.55 -1.78", "O -0.79 -2.45 -1.79", "O 0.86 2.30 0.55", "O 2.42 -0.40 0.56", "O -0.75 1.39 2.55", "O -0.74 -0.43 0.52", "O 0.83 -1.35 2.55", "O 2.40 1.39 2.65", "O -0.80 -0.46 -3.85"], "next_state_found": {"method": "HSE06", "higher_by_eV": {"HSE06": 0.02}, "net_spin_μB": 0, "structure": "One Sn lies on a 6-fold site of In, with 6 O at 2.07 to 2.12 Å. One Zn lies on a 5-fold site of Ga, with 5 O at 1.98 to 2.29 Å. Those two atoms are 3.63 Å apart."}}], "search": {"charges_tried": [-2, -1, 0, 1, 2], "r2SCAN_relaxations_in_the_small_cell": 191, "r2SCAN_relaxations_in_the_main_cell": 15, "HSE06_relaxations": 13}, "host_crystal": {"lattice": "relaxed in r²SCAN", "primitive_cell_Å": ["6.6339 0.0247 0.0277", "-1.6478 2.8541 0.0000", "1.6985 0.9806 8.6079"], "atoms_Å": ["Ga 1.6543 2.8578 0.0470", "In 1.6927 2.8800 5.5759", "Ga 0.0327 1.9216 2.4968", "O 1.6350 2.8467 2.2002", "O 0.0520 1.9327 0.3436", "O 6.6606 1.9428 4.4664", "O 5.0066 0.9878 6.7130", "Zn 1.6929 0.9774 8.5639", "In 5.0097 2.8923 5.5897", "Zn 3.3403 1.9285 2.5878", "O 5.0529 2.9173 2.3209", "O 3.2680 1.8868 0.2505", "O 3.3670 1.9440 4.5695", "O 1.6662 0.9620 6.5822"], "static_permittivity_in_r2SCAN_xx_yy_zz": [9.2, 9.1, 17.2], "supercells": {"small": {"atoms": 84, "nearest_image_Å": 9.9}, "main": {"atoms": 168, "nearest_image_Å": 13.2, "matrix": [[-2, -3, 1], [0, 3, -1], [-1, -3, -1]], "k_point": [0.147, 0.187, -0.292]}, "large": {"atoms": 336, "nearest_image_Å": 17.3}}}, "run_times": ["search of many r²SCAN relaxations, four at a time, in the small cell, 8 runs (84 atoms): 496 to 1,436 s each on 16 vCPUs (AMD EPYC).", "r²SCAN relaxation, in the main cell, 19 runs: 78 to 354 s each on 8 vCPUs (AMD EPYC).", "HSE06 band edges, in the primitive cell (14 atoms): 20 s on 32 vCPUs (AMD EPYC).", "r²SCAN band edges, in the primitive cell, 2 runs (14 atoms): 8 to 75 s each on 32 vCPUs (AMD EPYC).", "HSE06 relaxation, in the main cell, 14 runs: 7 to 39 s each on one H100.", "r²SCAN relaxation, in the large cell: 64 s on 32 vCPUs (AMD EPYC).", "r²SCAN relaxation, in the large cell, 2 runs: 7 to 11 s each on one H100.", "PBE0 relaxation, in the main cell, 3 runs: 6 to 12 s each on one H100.", "PBE0 band edges, in the primitive cell (14 atoms): 19 s on 32 vCPUs (AMD EPYC)."]}